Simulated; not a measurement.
{"formula": "WMoSe3S", "space_group": "P3m1", "property": "lattice thermal conductivity", "of": {"temperature_K": 600}, "method": {"name": "the phonons' Boltzmann equation with three-phonon, four-phonon and isotope scattering, and wave-like tunnelling between branches, on forces from r²SCAN+rVV10", "program": "The DFT code, phono3py 4.13 and FourPhonon 1.3, with our own scripts for the force constants", "known_error": "In our test of r²SCAN+rVV10 near 300 K on 14 crystals of layers or chains, and none of molecules, it was typically a factor of 1.4 from the measured value, and mostly too high."}, "notes": ["W and Mo are ordered here on sites with like surroundings, over which a real sample may mix them at random. The conductivity is the ordered model's. Scattering by disorder is left out, so the disordered alloy's may be several times lower, above all where it mixes unlike masses.", "The conductivity is a mean over directions, for the perfect lattice as it is at 0 K, whether or not that survives to this temperature.", "The force constants were fitted to the forces in 118 randomly displaced supercells, with Born charges found by perturbation theory with r²SCAN.", "Across weak bonds the value is the least sure: in three layered crystals, other random supercells moved it by 11 to 24%, and the ratio of the best direction to the worst by up to 37%.", "The strongest bonds set the cubic forces' share, which says little of a loosely held atom.", "The carriers' medians are weighted by the heat that each mode carries, and that of the free path needn't be the product of the other two. These medians follow whichever modes still carry the heat, so more scattering can raise them.", "The carriers' speed along a direction is only its part that way, and the figures that name no direction are of the mean.", "Branches are counted from the lowest at each wavevector.", "The phonons' mesh has 675 wavevectors, and a listed mode's share of the heat is that of all its equivalent wavevectors together. The modes nearest Γ also stand for the longer waves that the mesh misses, so their shares, and those of the lowest frequencies, depend on the mesh.", "The grains' walls are taken to scatter every phonon. The values by axis within one grain include tunnelling.", "An element's sites are numbered in the order in which the structure lists them.", "Wavevectors q are in the reciprocal axes of the conventional cell.", "The values leave out spin–orbit coupling."], "caution": "The crystal's structure or ground state is in some doubt; see the notes after the results.", "structure": {"cell": {"a": 3.267, "c": 25.938}, "sites": [["W", "1a", 0, 0, 0], ["W", "1b", "1/3", "2/3", 0.2461], ["Mo", "1a", 0, 0, 0.5004], ["Mo", "1b", "1/3", "2/3", 0.7541], ["Se", "1a", 0, 0, 0.1815], ["Se", "1a", 0, 0, 0.3108], ["Se", "1a", 0, 0, 0.6897], ["Se", "1a", 0, 0, 0.8185], ["Se", "1b", "1/3", "2/3", 0.4359], ["Se", "1b", "1/3", "2/3", 0.5648], ["S", "1b", "1/3", "2/3", 0.059], ["S", "1b", "1/3", "2/3", 0.941]], "relaxed_in": "r²SCAN+rVV10", "starting_structure": "a calculated one from the Alexandria database"}, "values": {"conductivity_W_per_m_K": 22, "conductivity_by_axis_W_per_m_K": {"a": 33, "b": 33, "c": 0.66}, "isotopically_pure_conductivity_W_per_m_K": 24, "conductivity_in_100_nm_grains_W_per_m_K": 12, "conductivity_by_axis_within_one_100_nm_grain_W_per_m_K": {"a": 18, "b": 18, "c": 0.3}, "frequency_below_which_heat_is_carried_in_100_nm_grains_cm-1": {"50%": 90, "90%": 138}, "percent_of_heat_by_the_lowest_three_branches_in_100_nm_grains": 23, "lattice_thermal_diffusivity_mm2_per_s": 11, "isochoric_heat_capacity_MJ_per_m3_K": 2.02, "heat_carriers": {"median_free_path_nm": 94, "median_speed_km_per_s": 2.8, "median_lifetime_ps": 25, "percent_of_heat_capacity_that_carries_half_the_heat": 4.0}, "heat_carriers_along_the_best_direction": {"median_speed_km_per_s": 2.4, "median_lifetime_ps": 25, "percent_of_heat_capacity_that_carries_half_the_heat": 2.5}, "heat_carriers_along_the_worst_direction": {"median_speed_km_per_s": 1.4, "median_lifetime_ps": 73, "percent_of_heat_capacity_that_carries_half_the_heat": 0.04}, "frequency_below_which_heat_is_carried_cm-1": {"50%": 81, "90%": 129}, "percent_of_heat_by_frequency_cm-1": {"0 to 40": 13, "40 to 60": 20, "60 to 80": 16, "80 to 100": 15, "100 to 120": 18, "120 to 140": 12, "140 to 160": 3, "over 160": 3}, "percent_of_heat_by_branch": {"1": 8, "2": 8, "3": 6, "4": 8, "5": 7, "6": 6, "7 to 36": 57}, "modes_that_carry_the_most_heat": [{"branch": 8, "at": "q = (1/15, 0, 0)", "equivalent_wavevectors": 6, "frequency_cm-1": 40, "speed_km_per_s": 4.2, "lifetime_ps": 48, "percent_of_heat": 1.4}, {"branch": 9, "at": "q = (1/15, 1/15, 1/3)", "equivalent_wavevectors": 12, "frequency_cm-1": 64, "speed_km_per_s": 4.0, "lifetime_ps": 41, "percent_of_heat": 1.2}, {"branch": 10, "at": "q = (0, 1/15, 1/3)", "equivalent_wavevectors": 6, "frequency_cm-1": 43, "speed_km_per_s": 4.9, "lifetime_ps": 56, "percent_of_heat": 1.2}, {"branch": 10, "at": "q = (1/15, 0, 1/3)", "equivalent_wavevectors": 6, "frequency_cm-1": 43, "speed_km_per_s": 4.8, "lifetime_ps": 54, "percent_of_heat": 1.1}, {"branch": 2, "at": "q = (1/15, 0, 0)", "equivalent_wavevectors": 6, "frequency_cm-1": 26, "speed_km_per_s": 3.1, "lifetime_ps": 69, "percent_of_heat": 1.0}, {"branch": 10, "at": "q = (2/15, 1/15, 1/3)", "equivalent_wavevectors": 12, "frequency_cm-1": 101, "speed_km_per_s": 3.8, "lifetime_ps": 32, "percent_of_heat": 1.0}, {"branch": 10, "at": "q = (1/15, 2/15, 1/3)", "equivalent_wavevectors": 12, "frequency_cm-1": 101, "speed_km_per_s": 3.8, "lifetime_ps": 32, "percent_of_heat": 1.0}, {"branch": 10, "at": "q = (2/15, 1/15, 0)", "equivalent_wavevectors": 12, "frequency_cm-1": 101, "speed_km_per_s": 3.8, "lifetime_ps": 32, "percent_of_heat": 1.0}], "heat_capacity_weighted_anharmonic_linewidth_percent_of_frequency": 0.53, "cubic_forces_at_classical_thermal_displacements_percent_of_harmonic": 17, "four_phonon_percent_of_heat_carrying_phonons_scattering": 5, "tunnelling_percent_of_conductivity": 0}, "ground_state": {"method": "r²SCAN+rVV10", "program": "dft", "energy_above_hull_meV_per_atom": 11, "magnetic_order": "none"}, "notes_on_the_results": {"notes": ["The conductivity would be 8% higher without four-phonon scattering, and 21% lower in the relaxation-time approximation.", "Our own correction for the longest sound waves, which phono3py's mesh samples poorly, gives 4% of the conductivity.", "By the fitted force constants, the lowest optical mode at Γ is 16 cm⁻¹, moving the atoms mostly perpendicular to c, with 53% of its kinetic energy on Se (14% on Se3 and 14% on Se4), 30% on W (29% on W2) and 17% on Mo (17% on Mo2); and the lowest mode of the waves that double the cell, at A, is 9 cm⁻¹, moving the atoms mostly perpendicular to c, with 44% of its kinetic energy on W (32% on W2 and 12% on W1) and 43% on Se (14% on Se1 and 14% on Se2). Under 40 cm⁻¹ the fit can be off by tens of cm⁻¹, and can hide a weak instability. A mode can be low because its atoms are heavy, so these shares needn't show which atom is held most loosely.", "A separate calculation of its harmonic spectrum, by frozen waves, found no imaginary mode at its own wavevectors.", "The remaining notes are on the crystal's structure and ground state.", "At its size, the gap in r²SCAN+rVV10 is typically 20 to 40% too narrow, by our tests, and can be under half the real one."]}, "run_times": {"this_property": ["Drawing of randomly displaced supercells: 2 s on 4 vCPUs (AMD EPYC).", "r²SCAN+rVV10 single point, 122 runs: from 7 s (36 atoms, 9 k-points) to 56 s (60 atoms, 10 k-points) on 16 vCPUs, summing to 43 min.", "r²SCAN DFPT permittivity and Born charges with their ground state (12 atoms, 144 k-points, 441-point k-mesh for the density and further k-points of its own for the field's response): 93 s on 16 vCPUs (Intel Xeon).", "phono3py and FourPhonon, phonon Boltzmann transport with three-phonon scattering and randomly sampled four-phonon processes, after a fit of force constants to given forces (12 atoms, 675 three-phonon q-points): 4.9 min on 16 vCPUs (Intel Xeon).", "Together these used 13 vCPU-hours."]}}